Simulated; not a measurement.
{"formula": "GaN", "space_group": "P6_3mc", "property": "the elastic constants, and the bulk, shear and Young's moduli", "method": {"name": "small strains, starting from the crystal as relaxed in optB88-vdW", "program": "VASP 6.6.1", "run_in": "optB88-vdW", "as_run": ["VASP strained the relaxed crystal, in optB88-vdW."], "in_general": "The cell is strained slightly along each independent direction, its atoms are relaxed, and the elastic constants are read from the stresses, in the ground state's own method and magnetic order. The moduli are Hill's means for a dense polycrystal at 0 K. They say how a perfect crystal gives at first, and nothing of when it yields or breaks. Our DFT code, VASP or ABINIT gives the forces and stresses, and our own scripts fit the constants to them. Outside our DFT code they also relax the atoms, and they correct VASP's stress for its cutoff."}, "notes": ["VASP strained the relaxed crystal, in optB88-vdW."], "values": {"bulk_modulus_in_GPa": 174, "shear_modulus_in_GPa": 105, "Young's_modulus_in_GPa": 263}, "structure": {"cell": {"a": 3.214, "c": 5.242}, "sites": [["Ga", "2b", "1/3", "2/3", 0], ["N", "2b", "1/3", "2/3", 0.3763]], "relaxed_in": "optB88-vdW", "starting_structure": "a calculated one from the Materials Project"}, "notes_on_the_results": {"notes": ["Elastic constants in GPa (atoms relaxed under strains of about 1%, x along a and y in the plane of a and b): C₁₁ = 327, C₁₂ = 114, C₁₃ = 79.6, C₃₃ = 361, C₄₄ = 89.6.", "A polycrystal, by Hill's mean: bulk modulus 174 GPa, shear modulus 105 GPa, Young's modulus 263 GPa, Poisson's ratio 0.25."]}, "run_times": {"this_calculation": ["The learned potential PET-OMat, finite-difference Hessian to precondition DFT's relaxation, 4 runs (4 atoms): 10 to 11 s each on 4 vCPUs (AMD EPYC), summing to 42 s.", "VASP, optB88-vdW relaxation in a fixed cell for the elastic constants, 4 runs (4 atoms, 486 k-points): from 32 s to 53 s (both of those: 3 steps) on 16 vCPUs (AMD EPYC), summing to 2.8 min.", "Together these used 47 vCPU-minutes."]}}